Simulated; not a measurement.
{"formula": "K6PuO6", "space_group": "R-3", "property": "relaxed structure and formation energy", "method": {"name": "r²SCAN", "program": "dft", "known_error": "On compounds of Pa to Cm in our tests, with or without rVV10, it missed over 50 measured formation enthalpies by 0.07 to 0.08 eV per atom and 147 volumes by 2.2% on average."}, "notes": ["A learned potential took the relaxation's first steps, and DFT finished it. No distortion of lower symmetry was looked for, except any that an order of spins or orbitals brings, so the crystal may be unstable against one.", "The values with spin–orbit coupling rest on a further run, with no atom moved and the spins started along c. All the others leave it out. With Pa to Cm we haven't tested the coupling's effect on the formation energy against measurement, and it can differ much between functionals and between programs.", "The hull is built from a list of measured and predicted phases of these elements, in the same method. Most of those were relaxed by a learned potential and then loosely by DFT, which in a few left the potential's cell as it was.", "In our tests the cohesive energies of Th to Cm missed by up to 1 eV per atom.", "The density takes Pu's mass number as 244.", "The formation energy is relative to bcc K, distorted δ-Pu (not its usual form, antiferromagnetic in r²SCAN, unlike the real metal) and O₂ molecules.", "Our list of phases has no other structure of this formula, so none was compared.", "A partly filled 5f shell has several states in r²SCAN, and a calculation can end in one that is up to 0.1 eV per atom above the lowest, with another gap and another ranking of the magnetic orders.", "The moments on plutonium are the spins alone, without the orbital moment, which opposes the spin and is usually as large or larger. The real moments on plutonium, and their order, may be quite different, or they may vanish.", "Plutonium has no stable isotope, so this crystal is radioactive.", "r²SCAN can choose the wrong magnetic order, or give one to a crystal that really has none."], "caution": "Some of these results are doubtful; see the notes after them.", "values": {"formation_energy_eV_per_atom": -1.979, "energy_above_hull_meV_per_atom": 0, "cohesive_energy_eV_per_atom": 3.93, "band_gap_eV": 0.94, "gap_is_direct": false, "least_direct_gap_eV": 0.99, "density_g_per_cm3": 3.92, "volume_Å3_per_atom": 18.71, "magnetic_order": "ferromagnetic", "kind_of_order_is_decided_in_this_method": false, "net_moment_μB_per_formula_unit": 2.0, "formation_energy_with_spin_orbit_eV_per_atom": -2.017, "band_gap_with_spin_orbit_eV": 1.32, "dimensions_of_bonding": 3, "is_polar": false, "nearest_neighbours_Å": {"Pu–O": 2.1, "K–O": 2.62}, "neighbours": {"K": "5 O at 2.62 to 2.97 Å", "Pu": "6 O at 2.10 Å [PuO₆ octahedron]", "O": "1 Pu at 2.10 Å and 5 K at 2.62 to 2.97 Å"}, "shortest_distances_of_other_pairs_Å": {"K–K": 3.3, "K–Pu": 3.67}, "lowest_mixture_of_other_formulas": [{"formula": "K5PuO6", "space_group": "C2/m", "share_of_atoms": 0.462, "formation_energy_eV_per_atom": -2.114, "structure_is_from": "Alexandria"}, {"formula": "K5PuO5", "space_group": "C2/c", "share_of_atoms": 0.423, "formation_energy_eV_per_atom": -2.033, "structure_is_by_analogy": true}, {"formula": "K2O", "space_group": "Fm-3m", "share_of_atoms": 0.115, "formation_energy_eV_per_atom": -1.167, "structure_is_from": "the Materials Project"}], "energy_above_that_mixture_meV_per_atom": -9}, "structure": {"cell": {"a": 10.155, "c": 8.17}, "sites": [["K", "18f", 0.0478, 0.2602, 0.6627], ["Pu", "3a", 0, 0, 0], ["O", "18f", 0.0366, 0.1835, 0.1499]], "relaxed_in": "r²SCAN", "before_relaxation": {"source": "a guess, made by putting other elements into another crystal's structure, and relaxing or resizing it with learned potentials", "space_group": "R-3", "cell": {"a": 9.877, "c": 8.861}, "sites": [["K", "18f", 0.0449, 0.2527, 0.6739], ["Pu", "3a", 0, 0, 0], ["O", "18f", 0.0405, 0.1879, 0.1369]]}}, "notes_on_the_results": {"notes": ["The lowest orders that were compared lie within 1 meV per magnetic atom of each other, so in this method the crystal would order only below about 10 K, if at all, unless other pairs of spins couple more strongly.", "The magnetic order is undecided, since the lowest states are too close to rank with confidence.", "The band gap is indirect, from the zone-boundary point k = (0, 1, 0.5) to Γ. Both edges of the gap belong to the majority spin. The least direct gap within one spin lies at the zone-boundary point k = (0.5, 0.5, 0). r²SCAN puts the filled 5f levels of plutonium too high and the empty ones too low, so the real gap may be much wider than r²SCAN's, as it was by 1.5 to 2 eV in our tests of three dioxides. Here k is in the reciprocal axes of the conventional cell.", "In a run with spin–orbit coupling, the spin density nearly cancels within each atom and over the cell, but it doesn't vanish. The magnetic orders were compared without the coupling, which can change which is lowest.", "A run with spin–orbit coupling can settle in several states, so it was started both afresh and from the saved density of a run without the coupling. A further start, from very small moments on Pu, ended 65 meV per Pu atom below the lower of those, which had a gap of 0.66 eV. So that further start gives the values with the coupling. In the state that is given, Pu's spin density nearly cancels within the atom, so its moment may exist only without the coupling. These starts can't rule out a still lower state. Each run that read the density was on the DFT code, and its time includes a repeat of the run that saved it."]}, "run_times": {"relaxation_and_ground_state": ["The learned potential PET-OMat, first guess at the structure, which DFT may not use (13 atoms): 7 s on 4 vCPUs (Intel Xeon).", "r²SCAN single point, 4 runs (13 atoms): from 10 s (100 k-points, light settings) to 43 s (112 k-points, spin-polarised, light settings) on 4 vCPUs (Intel Xeon), summing to 1.8 min.", "r²SCAN single point, 19 runs (spin-polarised): from 10 s (13 atoms, 128 k-points, light settings) to 2.0 min (26 atoms, 64 k-points, light settings) on 16 vCPUs, summing to 11 min.", "r²SCAN relaxation, 4 runs (spin-polarised): from 24 s (13 atoms, 100 k-points, 2 steps) to 3.3 min (26 atoms, 40 k-points, 7 steps) on 16 vCPUs (Intel Xeon), summing to 6.9 min.", "r²SCAN single point with band energies, 2 runs (13 atoms, 6×6×6 k-mesh, spin-polarised): 13 s (bands at 35 k-points) and 43 s (bands at 108 k-points) on 16 vCPUs.", "r²SCAN single point with band energies (13 atoms, 54 k-points, bands at 17 k-points, spin-polarised): 47 s on 4 vCPUs (Intel Xeon).", "r²SCAN+SOC single point with band energies, 2 runs (13 atoms, 54 k-points): 2.4 min (bands at 17 k-points) and 2.8 min (with a search for the band edges over many further k-points) on 16 vCPUs (Intel Xeon).", "r²SCAN+SOC single point with band energies, 3 runs (13 atoms, 54 k-points): from 3.1 min (bands at 17 k-points) to 18 min (with a search for the band edges over many further k-points) on 4 vCPUs (Intel Xeon), summing to 27 min.", "Together these used 8.4 vCPU-hours."]}}